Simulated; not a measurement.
{"formula": "AuI", "space_group": "P4_2/ncm", "property": "a structure, formation energy and energy above competing phases from up to four learned potentials", "method": {"name": "a look by learned potentials, starting from the crystal as relaxed in r²SCAN+rVV10", "program": "UPET 0.3.1; MACE 0.3.16; ASE 3.30", "run_in": "the learned potential PET-MAD", "as_run": ["Learned potentials relaxed the crystal again, with its symmetry kept, so the structure and all values here come from their relaxations and not from DFT's. They give no moments and no gap. This is PET-MAD's structure."], "in_general": "Up to four learned potentials, and not DFT, relax the crystal, its elements and its likeliest competing phases: PET-MAD 1.6 and PET-OMATPES, which learned r²SCAN, and PET-OMat and MACE-MPA-0, which learned PBE. The first that suits it gives the values. None has dispersion or tells magnetic orders apart. For nine in ten dense, nonmagnetic crystals, volume was within 1% of r²SCAN's, and energy above competing phases within 25 meV per atom. ASE relaxes each structure, and our own scripts compare their energies. A gas is taken as a solid, with a fixed correction to r²SCAN's gas in the potentials that learned that functional.", "caveats": ["This crystal's bonds form no network in three dimensions. If its parts are held together only weakly, the volume can be far off, since the energy then changes little with the gaps between them and no potential has dispersion."]}, "notes": ["potential | learned from | space group | volume (Å³ per atom) | formation energy (eV per atom) | height above the lowest mixture (meV per atom) | height above the formula's lowest other listed structure (meV per atom)", "Fixed settings of the potentials' relaxations of a crystal and its competing phases, unless a run says otherwise: BFGS moves the atoms and the cell together, in steps of up to 0.15 Å, until the forces are under 0.003 eV/Å or ten energies in a row lie within 0.04 meV per atom. It stops after 300 steps, or fewer in a cell of over 20 atoms, and has then settled only if its energy moved by under 2 meV per atom in the last fifth of those steps."], "caution": "Some of these results are doubtful; see the notes after them.", "structure": {"origin_choice": 2, "cell": {"a": 4.249, "c": 14.137}, "sites": [["Au", "4c", 0, 0, 0.5], ["I", "4e", 0.25, 0.25, 0.1528]], "relaxed_in": "r²SCAN+rVV10", "starting_structure": "a measured one from the Crystallography Open Database"}, "values": {"volume_in_a_learned_potential_at_its_own_relaxed_structure_in_Å³_per_atom": 33.48, "formation_energy_in_a_learned_potential_at_its_own_relaxed_structures_in_eV_per_atom": -0.082, "energy_above_competing_phases_in_a_learned_potential_at_its_own_relaxed_structures_in_meV_per_atom": 11}, "notes_on_the_results": {"notes": ["Learned potentials relaxed the crystal again, with its symmetry kept, so the structure and all values here come from their relaxations and not from DFT's. They give no moments and no gap. This is PET-MAD's structure.", "Relaxed AuI: space group P4_2/ncm, 8 atoms in the primitive cell, 33.48 Å³ per atom, 8.03 g/cm³", "{\"group\": \"P4_2/ncm\", \"origin\": 2, \"cell\": {\"a\": 4.291, \"c\": 14.549}, \"sites\": [[\"Au\", \"4c\", 0, 0, 0.5], [\"I\", \"4e\", 0.25, 0.25, 0.1488]]}", "Neighbours: Au has 2 I at 2.64 Å (180° apart) and 4 Au at 3.03 Å. I has 2 Au at 2.64 Å (70° apart).", "The strongest bonds, judged by their lengths, form layers, and the shortest contact between those is I–I at 4.23 Å.", "PET-MAD | r²SCAN | P4_2/ncm | 33.48 | −0.082 | 4 | 11", "PET-OMATPES | r²SCAN | P4_2/ncm | 34.27 | −0.091 | −22 | 16", "PET-OMat | PBE | P4_2/ncm | 39.29 | −0.083 | −16 | 11", "MACE-MPA-0 | PBE | P4_2/ncm | 39.52 | −0.079 | −18 | 16", "Each potential's energies are on its own scale. It relaxed the elements too, and the listed phases that were likeliest to compete: 6 compounds of other formulas and 2 other structures of this formula. In PET-MAD the energy above these competing phases is 11 meV per atom, which is the height above the lowest other listed structure.", "In PET-MAD, the lowest mixture is 75% AuI₂ (from OQMD, space group C2/m, relaxed from P-1) and 25% elemental Au (space group Fm-3m), by atoms. In PET-OMATPES, it is 67% AuI₃ (structure by analogy, space group P2_1/c) and 33% elemental Au (space group Fm-3m), by atoms. In PET-OMat and MACE-MPA-0, it is 75% AuI₂ (structure by analogy, space group C2/m, relaxed from P-1) and 25% elemental Au (space group Fm-3m), by atoms. In each potential, the formula's lowest other listed structure is AuI (from Alexandria, space group C2/m).", "In PET-OMat and MACE-MPA-0, which learned PBE, the volume is at least 14% larger than in PET-MAD and PET-OMATPES, which learned r²SCAN, where about 2% is usual. This crystal's bonds form no network in three dimensions. If its parts are held together only weakly, the volume can be far off, since the energy then changes little with the gaps between them and no potential has dispersion.", "Relaxing the crystal took 14 steps in PET-MAD, 16 steps in PET-OMATPES (from PET-MAD's result), 18 steps in PET-OMat and 18 steps in MACE-MPA-0."]}, "run_times": {"this_calculation": ["The learned potentials MACE-MPA-0, PET-MAD, PET-OMat and PET-OMATPES, relaxation in each, 13 runs: from 19 s (8 atoms) to 88 s (3 atoms) on 4 vCPUs, summing to 8.6 min."]}}